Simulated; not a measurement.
{"formula": "Sr2In3Sn3", "space_group": "Pmmm", "property": "electric field gradients and quadrupole couplings", "method": {"name": "r²SCAN", "program": "dft", "known_error": "In our tests on 74 crystals, 83 quadrupole couplings of various elements lay typically 10% from the measured ones, and within 25% four times in five, though small ones can be far off."}, "notes": ["The gradients are for atoms at rest. Vzz is the tensor's principal value of largest size. A coupling is the size of eQVzz/h, for the isotope's tabulated quadrupole moment Q (Stone, IAEA, INDC(NDS)-0833, 2021). A site's number counts its element's sites in the structure's order.", "Spin–orbit coupling is left out, which can move the gradients at and beside In and Sn. In our tests it moved some heavy elements' by next to nothing, and Bi's in Bi₂Se₃ by over half.", "The remaining notes are on the crystal's structure and ground state.", "r²SCAN puts grey tin, the reference for Sn, about 0.1 eV per atom too far below white tin, the metal (against the real difference in Mehl et al., arXiv:2010.07168). So a metal's formation energy can be about 0.1 eV too high for each Sn atom, as our fit to measured intermetallics also finds, with a wide scatter. That changes its energy above the hull only where elemental Sn is a competing phase."], "caution": "Some of these results are doubtful; see the notes after them.", "structure": {"cell": {"a": 4.815, "b": 4.944, "c": 9.506}, "sites": [["Sr", "2q", 0, 0, 0.2516], ["In", "1e", 0, 0.5, 0], ["In", "2t", 0.5, 0.5, 0.2473], ["Sn", "1b", 0.5, 0, 0], ["Sn", "1d", 0.5, 0, 0.5], ["Sn", "1g", 0, 0.5, 0.5]], "relaxed_in": "r²SCAN", "starting_structure": "a calculated one, made by putting other elements into a structure from the Materials Project or the Crystallography Open Database and relaxing it with the learned potential PET-OMat"}, "values": {"sites": {"Sr": {"Vzz_1e21_V_per_m2": 0.97, "asymmetry": 0.38, "isotope": "87Sr", "quadrupole_coupling_size_MHz": 7.18, "highest_NQR_line_MHz": 1.18}, "In1": {"Vzz_1e21_V_per_m2": 5.7, "asymmetry": 0.77, "Vzz_axis": "along a", "isotope": "115In", "quadrupole_coupling_size_MHz": 106, "highest_NQR_line_MHz": 16.9}, "In2": {"Vzz_1e21_V_per_m2": 4.83, "asymmetry": 0.3, "Vzz_axis": "along c", "isotope": "115In", "quadrupole_coupling_size_MHz": 90.1, "highest_NQR_line_MHz": 14.9}, "Sn1": {"Vzz_1e21_V_per_m2": 17.6, "asymmetry": 0.13}, "Sn2": {"Vzz_1e21_V_per_m2": 17.5, "asymmetry": 0.49}, "Sn3": {"Vzz_1e21_V_per_m2": 13.8, "asymmetry": 0.05}}}, "ground_state": {"method": "r²SCAN", "program": "dft", "energy_above_hull_meV_per_atom": 92, "magnetic_order": "none"}, "notes_on_the_results": {"notes": ["At In1, a coarser mesh of k-points changes the gradient by 6%.", "By Löwdin's projections, In1's p orbital along the axis of Vzz holds 0.53 electrons, and the two across it 0.64 each on average; In2's p orbital along the axis of Vzz holds 0.53 electrons, and the two across it 0.63 each on average. These counts move charge from anions to cations, so they compare only between sites with like neighbours, and to about 0.03 electron. In our tests an imbalance of under 0.2 electron followed the gradient poorly.", "At Sr, Sn1, Sn2 and Sn3, a coarser mesh of k-points may change the gradient by up to a quarter, or by 0.04 × 10²¹ V/m² where it is small."]}, "run_times": {"this_property": ["r²SCAN single point with electric field gradients, 2 runs (8 atoms): 12 s (810 k-points) and 25 s (1,764 k-points) on 16 vCPUs (AMD EPYC).", "r²SCAN single point (8 atoms, 392 k-points): 32 s on 4 vCPUs (AMD EPYC).", "Together these used 12 vCPU-minutes."]}}